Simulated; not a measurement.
{"formula": "K6PtF12", "space_group": "R-3", "property": "band gap", "method": {"name": "HSE06, without phonons or spin–orbit coupling", "program": "dft", "known_error": "In our tests HSE06 and r²SCAN disagreed on which magnets are half-metals, as on Co₂MnSi and Co₂FeSi, and we have no test of one spin's gap against measurement."}, "notes": ["HSE06 exaggerates a metal's splitting of the spins, and can make a half-metal of one that really has no such gap, or no moments.", "The calculation keeps the crystal's symmetry, so it could miss a gap that needs orbitals or charges to order, or atoms to pair.", "The remaining notes are on the crystal's structure and ground state.", "Without a U, r²SCAN can turn an insulating oxide or halide with moments into a metal.", "r²SCAN can give a metal moments that are too large, or that the real one lacks, and can choose the wrong order."], "caution": "The crystal's structure or ground state is in some doubt; see the notes after the results.", "structure": {"cell": {"a": 10.953, "c": 10.395}, "sites": [["K", "18f", 0.0736, 0.2635, 0.6513], ["Pt", "3a", 0, 0, 0], ["F", "18f", 0.0452, 0.1663, 0.8973], ["F", "18f", 0.0722, 0.2535, 0.3979]], "relaxed_in": "r²SCAN", "starting_structure": "a calculated one from the Alexandria database"}, "values": {"band_gap_eV": 0.0, "gap_of_one_spin_eV": 5.16, "sizes_of_the_largest_moments_within_atomic_spheres_μB": {"F": 0.34}}, "ground_state": {"method": "r²SCAN", "program": "dft", "energy_above_hull_meV_per_atom": 64, "band_gap_eV": 0.0, "band_gap_with_spin_orbit_eV": 0.0, "magnetic_order": "ferromagnetic", "kind_of_order_is_decided_in_this_method": false}, "notes_on_the_results": {"notes": ["It is a half-metal in HSE06: the majority spin has a gap of 5.16 eV, with the Fermi level about 1.6 eV above the gap's lower edge.", "In r²SCAN it is a half-metal too.", "The remaining notes are on the crystal's structure and ground state.", "The magnetic order is undecided, since the lowest states are too close to rank with confidence.", "The ground state's Fermi level lies less than 0.1 eV below a gap of about 3.1 eV, with 2 holes between them for every 19 atoms.", "Spin–orbit coupling takes the ground state's density of states at the Fermi level from 0.67 to 0.98 per eV per atom. So large a change may come from a sharp peak, and is then unreliable."]}, "run_times": {"this_property": ["HSE06 single point with band energies (19 atoms, 54 k-points, bands at 6 k-points, spin-polarised): 2.6 min on 16 vCPUs (Intel Xeon).", "PBEsol+U single point (19 atoms, 2×2×2 k-mesh, spin-polarised): 12 s on 4 vCPUs (Intel Xeon).", "HSE06 single point (19 atoms, 54 k-points, spin-polarised): 46 s on 16 vCPUs (Intel Xeon).", "Together these used 54 vCPU-minutes."]}}